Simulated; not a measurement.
{"film": "amorphous Al₂SiO₅", "gas": "N₂", "method": "Plane-wave PAW DFT in VASP 6.6.1, at Γ, in fixed periodic cells with one neutral molecule or atom of the gas. The learned potential PET-MAD-S 1.6, with D3, proposed the sites and paths, and chose the optimiser's steps. Any structure here was then relaxed on r²SCAN+rVV10's own forces, with a cutoff of 400 eV and VASP's standard PAW datasets for most non-metals. Those settings also gave the vibrations, and leave multiple bonds such as N₂'s about 1% too long. Energies are single points at those structures, with more accurate datasets and a cutoff of 600 eV, in r²SCAN+rVV10, rev-vdW-DF2, PBE0-D3(BJ) and r²SCAN. The last lacks long-range dispersion, and any of them may prefer another site or path than the first's. Spin is assumed to be absent. Energies have no zero-point or thermal term, unless they say so.", "cells": "The film is modelled by 6 periodic cells, with no surface, which were chosen from 8 for a low energy, a wide gap and few dangling bonds. First the learned potential PET-MAD-S 1.6 quenched them from the melt at a median of about 70 K/ps, with springs to keep hot anions from pairing. r²SCAN, in an earlier build of our DFT code, then aged each by keeping whichever of over 100 local disturbances lowered it, and r²SCAN+rVV10 relaxed it to zero stress. This case tried 5 of them, with their atoms relaxed again in VASP.", "check_against_measurements": "This case has no verdict of its own. r²SCAN+rVV10's medians, with zero-point energy, were compared with measurements by marks that were set beforehand. Plain, melt-quenched amorphous SiO₂ passes, against silica glass. For He, Ne, H₂, O₂, Ar and N₂ the barriers to diffusion are off by 0.11 eV (14%) on average, and the permeabilities, at 200 to 1,000 °C, by a factor of 5. With Kr too, the permeabilities' activation energies are off by 0.16 eV (19%). Ar's barriers are too high, and O₂'s and N₂'s too low. SiO₂ of ordinary density that was built by bond switching is too open: its permeabilities are about 30 times too high, and their activation energies just miss their mark of 25%. A looser set of four barriers to diffusion, whose real films may differ from these cells, is off by 44%, and misses its mark of 35%. He's in amorphous ZrSiO₄ is within 1%, and water's is too low by under 10% in SiO₂ and by about a quarter in porous SiCOH, but H₂'s in hydrogenated carbon is six times too high. Against membranes that probably have pores or defects, with no mark, the activation energies of He and H₂ in SiC:H are six to eight times too high, and in the most methylated SiCOH, He's is about 20% too high and CO₂'s a third of the measured one. So a deposited film may pass a gas far more easily than these cells do.", "known_errors": "These are of the barrier to permeation in r²SCAN+rVV10, with percentages of the values' mean size. A case's cells scatter by 0.42 eV (37%) on average, as a standard deviation, so a median of five is itself rough. In cells of 22 films, nearly all of light elements, eight k-points or single points in a second code (our DFT code) each moved it by under 0.01 eV (under 1%) on average. Relaxing at the final settings moved it by 0.02 eV (1%), mostly through one cell that fell by a fifth. In the learned potential, eight copies of the cell with one molecule lowered it by 0.04 eV (3%) on average, and by up to 0.12 eV, in the 20 that converged. A harder search from another seed gave the same value, to 0.03 eV, in 24 of 28 cells, a lower one in two, a higher one in one, and no path in one. ", "film_alone": {"atoms_in_a_cell": {"Al": 28, "O": 70, "Si": 14}, "density_g_per_cm3": 2.81, "median_gap_at_Γ_eV": {"r²SCAN+rVV10": 4.51, "rev-vdW-DF2": 3.9, "PBE0-D3(BJ)": 6.47, "r²SCAN": 4.6}}, "definitions": "A cell's path is the lowest that was found on which the gas can go on without end, in any one direction, through the periodic film. A window is a narrow place between two voids, and a top is a maximum of the energy along a path. The barrier to permeation is the highest top's energy minus the free gas's, and is negative where the whole path lies below that. The barrier to diffusion is that top's energy minus the cell's lowest site's, for a gas that has come to equilibrium among the sites. The gas has to stay whole, with no new covalent bond, though it may bind to a metal's ion, and H₂O, NH₃, HF and H₂ to any cation. Nothing here includes pinholes, cracks, grain boundaries, pores wider than a cell or transport after a reaction, any of which can carry far more in a real film. The potential searched the windows, dropping any hop in which the gas reacts, and it alone shows that a path joins up. DFT converged those of its tops that could be the highest, and their rivals, and then relaxed to both sides of the highest. A ring is a loop of the film's bonds at that top. The gas is followed in straight lines from the top to the minima on both sides, and may cross the smallest ring well before or after the top, which counts only if that ring is still whole. A larger ring is also named if one was found around the gas at the top. A top's lowest vibration is taken for the one along the path, and is left out. The gas's vibrations are harmonic, with the film held. One whose force constant is negative or under 0.05 eV/Å² is listed as soft, and is raised to that wherever it's used. The film's strain energy is that of its atoms as they stand, with the gas taken away, minus the relaxed film's. Two of the film's atoms count as bonded up to 0.33 Å beyond their covalent radii's sum, but not a metal to a metal, Si or Ge, nor two cations that only share an edge. A bond is listed as broken or made only if their distance also changes by more than 0.5 Å.", "cells_with_a_value": 5, "doubts": ["Some of these results are doubtful; see the notes after them."], "median_barrier_to_permeation_eV": {"r²SCAN+rVV10": 2.91, "rev-vdW-DF2": 3.1, "PBE0-D3(BJ)": 2.89, "r²SCAN": 3.21}, "methods_with_dispersion_agree_on_that": {"on_the_sign": true, "spread_eV": 0.21, "as_a_percent_of_r²SCAN+rVV10's": 7}, "median_barrier_to_diffusion_eV": {"r²SCAN+rVV10": 2.61, "rev-vdW-DF2": 2.62, "PBE0-D3(BJ)": 2.71, "r²SCAN": 2.59}, "r²SCAN+rVV10's_medians_with_the_gas's_zero-point_energy_eV": {"permeation": 2.98, "diffusion": 2.63}, "rough_permeability": {"about": "By transition-state theory at each cell's highest top alone: (kT/h) × (q_top/q_gas) × exp(−E/kT) × L²/(3V) ÷ RT. E is the barrier to permeation with no zero-point energy, L the path's repeat and V the cell's volume. q_top is the partition function of the gas's vibrations there, less the lowest, and q_gas the free ideal gas's in a unit volume, both from the bottoms of their wells. Every method takes r²SCAN+rVV10's vibrations. For a dilute gas, the flux through a film is this times the difference in pressure, divided by the thickness. It leaves out other paths and tops, tunnelling, the film's own motion and any change in the film on heating. It's therefore uncertain by a power of ten at best, and by many where the barrier is high, the film is cold or the cells differ.", "median_log10_of_mol_per_m_s_Pa": {"25 °C": {"r²SCAN+rVV10": -65.9, "rev-vdW-DF2": -69.0, "PBE0-D3(BJ)": -65.6, "r²SCAN": -71.0}, "200 °C": {"r²SCAN+rVV10": -47.4, "rev-vdW-DF2": -49.2, "PBE0-D3(BJ)": -47.2, "r²SCAN": -50.6}, "400 °C": {"r²SCAN+rVV10": -37.9, "rev-vdW-DF2": -39.2, "PBE0-D3(BJ)": -37.8, "r²SCAN": -40.2}, "900 °C": {"r²SCAN+rVV10": -28.3, "rev-vdW-DF2": -28.9, "PBE0-D3(BJ)": -28.2, "r²SCAN": -29.6}}, "r²SCAN+rVV10's_in_each_cell": {"25 °C": [-74.1, -68.7, -58.6, -53.7, -65.9], "200 °C": [-52.7, -49.1, -42.7, -39.4, -47.4], "400 °C": [-41.7, -39.1, -34.7, -32.1, -37.9], "900 °C": [-30.6, -28.8, -26.4, -24.7, -28.3]}}, "by_cell": {"cell 1": {"search": "The potential tried 72 windows and relaxed 25 hops among 34 sites, in 28,780 force calls. The path repeats after 10.9 Å. DFT was run at 1 of its 3 tops, and at 0 of rival paths.", "highest_top": {"energy_above_the_free_gas_eV": {"r²SCAN+rVV10": 3.38, "rev-vdW-DF2": 3.41, "PBE0-D3(BJ)": 3.55, "r²SCAN": 3.71}, "r²SCAN+rVV10": {"it_is": "a converged saddle", "zero-point_energy_above_the_free_gas's_eV": 0.08, "gas's_wavenumbers_per_cm": [280, 380, 390, 450, 2340], "gas's_bonds_Å": [1.123], "nearest_contacts_Å": "N···Al 2.05, N···O 2.29, N···O 2.30, N···O 2.40, N···O 2.42, N···O 2.46", "gas's_Bader_charge": -0.19, "from_its_centre_to_the_untouched_film's_nearest_atom_Å": 1.59, "film's_largest_move_Å": "O 0.73", "film's_strain_energy_eV": 1.22, "film's_bonds_changed": "none", "gas's_atoms_from_its_centre_Å": "N -0.43 -0.23 -0.28; N 0.43 0.23 0.28", "film's_atoms_within_4_Å_of_that_centre": "Al -0.23 1.16 1.98; O -0.06 1.41 -1.84; O -1.34 -0.46 1.94; O -0.20 -2.46 0.25; O -1.29 2.08 0.63; O 0.90 -1.32 -1.97; Al 1.82 -1.80 -0.41; O 2.03 -1.37 1.24; Si 0.71 0.22 -2.70; Si -0.86 2.51 -0.93; Si -0.92 -2.06 1.70; O 1.03 0.15 3.09; O 1.12 2.31 2.03; O 3.16 -0.64 -1.12; Si 1.54 -1.37 2.75; O 0.18 -2.31 2.87; Al -1.66 -3.32 -0.48; O -0.25 -0.51 -3.81; O -2.23 2.60 -1.81; O -1.40 1.69 3.23; O -2.31 -2.85 1.39; O 1.93 0.97 -3.30; Al -2.70 0.28 2.89; O -0.08 3.89 -0.77"}}, "barrier_to_diffusion_eV": {"r²SCAN+rVV10": 2.61, "rev-vdW-DF2": 2.6, "PBE0-D3(BJ)": 2.71, "r²SCAN": 2.59}, "the_step_across_that_top_in_r²SCAN+rVV10": {"gas's_move_Å": 4.9, "film's_largest_move_Å": 0.7, "smallest_ring_found_that_the_gas_passes_through": "Al₂Si₃O₅", "top_above_the_minima_on_its_two_sides,_at_the_relaxations'_settings_eV": [2.61, 2.43]}}, "cell 2": {"search": "The potential tried 72 windows and relaxed 44 hops among 42 sites, in 38,488 force calls. The path repeats after 11.0 Å. DFT was run at 2 of its 7 tops, and at 2 of rival paths.", "highest_top": {"energy_above_the_free_gas_eV": {"r²SCAN+rVV10": 3.09, "rev-vdW-DF2": 3.1, "PBE0-D3(BJ)": 3.21, "r²SCAN": 3.42}, "r²SCAN+rVV10": {"it_is": "a converged saddle", "zero-point_energy_above_the_free_gas's_eV": 0.06, "gas's_wavenumbers_per_cm": [210, 280, 290, 350, 2410], "gas's_bonds_Å": [1.116], "nearest_contacts_Å": "N···O 2.40, N···Al 2.44, N···O 2.46, N···Al 2.49, N···O 2.49, N···O 2.53", "gas's_Bader_charge": -0.14, "from_its_centre_to_the_untouched_film's_nearest_atom_Å": 1.57, "film's_largest_move_Å": "O 0.88", "film's_strain_energy_eV": 1.37, "film's_bonds_changed": {"broken": {"Al–O": 1}}, "gas's_atoms_from_its_centre_Å": "N -0.33 -0.45 0.08; N 0.33 0.45 -0.08", "film's_atoms_within_4_Å_of_that_centre": "O -0.71 0.25 -2.29; O 1.64 -0.48 1.71; O 1.73 -1.49 -1.13; O -2.40 0.93 0.12; Al 2.45 -0.81 0.26; Al -1.61 1.49 -1.46; O -1.01 0.00 2.47; Al -0.92 -1.45 -2.06; O -0.38 2.50 1.37; Si 0.61 -0.13 2.86; Al -1.98 1.43 1.76; O -0.91 -3.11 -1.26; O -2.74 -1.50 -1.53; O 2.44 2.60 0.32; Al 1.00 3.46 0.72; O -1.49 3.19 -1.17; Si 1.86 -1.79 -2.71; O 3.74 0.37 -0.25; Al -3.67 0.05 -0.90; Al -1.64 -1.64 3.04; O 1.13 1.23 3.50; O 0.31 -2.13 -3.24; O 0.40 -1.63 3.58"}}, "barrier_to_diffusion_eV": {"r²SCAN+rVV10": 3.01, "rev-vdW-DF2": 2.9, "PBE0-D3(BJ)": 3.08, "r²SCAN": 3.02}, "the_step_across_that_top_in_r²SCAN+rVV10": {"gas's_move_Å": 4.7, "film's_largest_move_Å": 0.3, "smallest_ring_found_that_the_gas_passes_through": "Al₄Si₂O₆", "top_above_the_minima_on_its_two_sides,_at_the_relaxations'_settings_eV": [1.14, 2.61]}}, "cell 3": {"search": "The potential tried 71 windows and relaxed 15 hops among 35 sites, in 22,947 force calls. The path repeats after 11.6 Å. DFT was run at 1 of its 6 tops, and at 0 of rival paths.", "highest_top": {"energy_above_the_free_gas_eV": {"r²SCAN+rVV10": 2.47, "rev-vdW-DF2": 2.7, "PBE0-D3(BJ)": 2.47, "r²SCAN": 2.77}, "r²SCAN+rVV10": {"it_is": "a converged saddle", "zero-point_energy_above_the_free_gas's_eV": 0.07, "gas's_wavenumbers_per_cm": [270, 290, 320, 370, 2430], "gas's_bonds_Å": [1.116], "nearest_contacts_Å": "N···O 2.37, N···O 2.48, N···Al 2.50, N···O 2.54, N···O 2.57, N···O 2.57", "gas's_Bader_charge": -0.08, "from_its_centre_to_the_untouched_film's_nearest_atom_Å": 1.59, "film's_largest_move_Å": "O 0.80", "film's_strain_energy_eV": 0.85, "part_of_that_which_stays_once_the_film_is_relaxed_without_the_gas_eV": 0.17, "film's_bonds_changed": {"broken": {"Si–O": 1}, "made": {"Al–O": 1, "Si–O": 1}}, "gas's_atoms_from_its_centre_Å": "N 0.38 -0.06 -0.41; N -0.38 0.06 0.41", "film's_atoms_within_4_Å_of_that_centre": "O -1.56 -0.51 -1.68; O 1.60 1.54 1.19; O -0.36 2.46 -0.57; Al -0.66 -2.10 -1.42; O 0.64 -2.52 -0.35; O 1.13 -0.95 2.18; Si 2.15 0.11 1.64; Al -1.72 1.59 -1.55; Si 0.44 2.63 0.91; O -1.43 -2.05 1.42; O 2.97 -0.31 0.27; O -0.67 2.42 2.03; Al 0.03 -2.27 2.34; O -2.97 2.01 -0.23; O -1.85 -3.35 -0.74; Al 3.67 1.21 -0.73; Si 1.50 -3.66 0.41"}}, "barrier_to_diffusion_eV": {"r²SCAN+rVV10": 2.85, "rev-vdW-DF2": 3.0, "PBE0-D3(BJ)": 2.79, "r²SCAN": 2.86}, "the_step_across_that_top_in_r²SCAN+rVV10": {"gas's_move_Å": 5.9, "film's_largest_move_Å": 0.5, "smallest_ring_found_that_the_gas_passes_through": "Al₃Si₃O₆", "top_above_the_minima_on_its_two_sides,_at_the_relaxations'_settings_eV": [1.47, 2.69]}}, "cell 4": {"search": "The potential tried 72 windows and relaxed 30 hops among 27 sites, in 29,244 force calls. The path repeats after 15.9 Å. DFT was run at 2 of its 7 tops, and at 1 of rival paths.", "highest_top": {"energy_above_the_free_gas_eV": {"r²SCAN+rVV10": 2.22, "rev-vdW-DF2": 2.42, "PBE0-D3(BJ)": 2.19, "r²SCAN": 2.51}, "r²SCAN+rVV10": {"it_is": "a converged saddle", "zero-point_energy_above_the_free_gas's_eV": 0.06, "gas's_wavenumbers_per_cm": [200, 250, 260, 330, 2470], "gas's_bonds_Å": [1.113], "nearest_contacts_Å": "N···O 2.46, N···O 2.48, N···O 2.56, N···O 2.62, N···O 2.73, N···Al 2.78", "gas's_Bader_charge": -0.06, "from_its_centre_to_the_untouched_film's_nearest_atom_Å": 1.95, "film's_largest_move_Å": "O 1.10", "film's_strain_energy_eV": 1.14, "film's_bonds_changed": {"broken": {"Al–O": 1}}, "gas's_atoms_from_its_centre_Å": "N -0.27 -0.08 -0.48; N 0.27 0.08 0.48", "film's_atoms_within_4_Å_of_that_centre": "O 0.94 -2.26 0.13; O -1.01 2.21 0.67; O -2.30 -0.74 0.93; O 2.16 -0.33 -1.45; O 1.08 2.12 -1.37; Al -2.19 1.08 1.29; Si 2.27 -1.63 -0.60; Si -0.24 2.81 -0.63; Al 1.46 0.79 -2.54; O -0.23 -1.91 2.73; Al -1.84 -1.99 2.10; O 3.08 -1.60 0.84; Al -0.23 -3.57 0.17; O -1.79 0.82 3.02; O 0.01 1.02 -3.54; O -1.29 3.07 -1.80; Al -3.75 -0.64 -0.15; O 0.91 0.15 3.72; Al 2.07 -2.96 1.60; O -3.78 1.18 0.52"}}, "barrier_to_diffusion_eV": {"r²SCAN+rVV10": 2.12, "rev-vdW-DF2": 2.2, "PBE0-D3(BJ)": 2.0, "r²SCAN": 2.11}, "the_step_across_that_top_in_r²SCAN+rVV10": {"gas's_move_Å": 4.5, "film's_largest_move_Å": 0.3, "smallest_ring_found_that_the_gas_passes_through": "Al₄Si₂O₆", "top_above_the_minima_on_its_two_sides,_at_the_relaxations'_settings_eV": [1.74, 1.54]}}, "cell 5": {"search": "The potential tried 72 windows and relaxed 60 hops among 48 sites, in 48,139 force calls. The path repeats after 11.0 Å. DFT was run at 2 of its 5 tops, and at 2 of rival paths.", "highest_top": {"energy_above_the_free_gas_eV": {"r²SCAN+rVV10": 2.91, "rev-vdW-DF2": 3.22, "PBE0-D3(BJ)": 2.89, "r²SCAN": 3.21}, "r²SCAN+rVV10": {"it_is": "the highest of a few structures that were relaxed across the path, as no saddle converged near the proposed one", "zero-point_energy_above_the_free_gas's_eV": 0.07, "gas's_wavenumbers_per_cm": [240, 310, 320, 380, 2420], "gas's_bonds_Å": [1.116], "nearest_contacts_Å": "N···O 2.25, N···O 2.27, N···Si 2.32, N···O 2.42, N···O 2.54, N···O 2.56", "gas's_Bader_charge": -0.15, "from_its_centre_to_the_untouched_film's_nearest_atom_Å": 1.95, "film's_largest_move_Å": "O 0.64", "film's_strain_energy_eV": 1.33, "film's_bonds_changed": {"broken": {"Al–O": 2}}, "gas's_atoms_from_its_centre_Å": "N 0.01 -0.56 -0.05; N -0.01 0.56 0.05", "film's_atoms_within_4_Å_of_that_centre": "O 1.60 -1.13 1.43; O -2.20 -1.02 0.23; O 1.41 -1.13 -1.94; O -1.23 -0.73 -2.33; Si -0.40 2.06 1.77; O 2.71 0.56 -0.29; Si 0.32 -0.34 -2.76; Al 2.36 0.40 1.45; O -1.54 0.98 2.20; Si -2.03 -1.62 -1.22; O 1.26 1.76 1.92; O 0.73 1.31 -2.50; O -0.75 2.94 0.53; Al -2.92 0.17 1.25; Al 2.37 1.55 -1.68; Si 1.97 -2.61 1.00; Al 3.13 -0.99 -1.42; O -1.39 -3.11 -1.25; O 0.83 -3.57 0.42; O -3.79 1.00 -0.01; O 3.10 -2.46 -0.24"}}, "barrier_to_diffusion_eV": {"r²SCAN+rVV10": 2.4, "rev-vdW-DF2": 2.62, "PBE0-D3(BJ)": 2.29, "r²SCAN": 2.37}, "the_step_across_that_top_in_r²SCAN+rVV10": {"gas's_move_Å": 7.4, "film's_largest_move_Å": 1.1, "smallest_ring_found_that_the_gas_passes_through": "Al₃Si₃O₆", "top_above_the_minima_on_its_two_sides,_at_the_relaxations'_settings_eV": [1.71, 2.18]}}}, "notes_on_the_results": {"doubts": ["The search in cell 2 stopped at its limit, so a lower path is more likely to have been missed there.", "At cell 5's lowest site, the film has settled 0.06 eV below its first form, even with the gas taken out, so that energy counts from the settled film."]}, "run_times": ["r²SCAN+rVV10 relaxation and vibrations of the free gas, in VASP (2 atoms): 443 s on 16 vCPUs (Intel Xeon).", "single points in r²SCAN+rVV10, then rev-vdW-DF2, then r²SCAN, then PBE0-D3(BJ), in VASP, 17 runs (2 to 114 atoms): 156 to 1,816 s each on 16 vCPUs (AMD EPYC, Intel Xeon).", "r²SCAN+rVV10 relaxation of the film alone, in VASP, 12 runs (112 atoms): 148 to 668 s each on 16 vCPUs (AMD EPYC, Intel Xeon).", "the search for sites and paths with the learned potential PET-MAD-S 1.6, 5 runs (114 atoms): 4,711 to 10,503 s each on 16 vCPUs (AMD EPYC).", "r²SCAN+rVV10 relaxation of the gas at a site, in VASP, 11 runs (114 atoms): 201 to 420 s each on 16 vCPUs (AMD EPYC, Intel Xeon).", "r²SCAN+rVV10 search for the saddle at a top, in VASP, 13 runs (114 atoms): 335 to 1,675 s each on 16 vCPUs (AMD EPYC, Intel Xeon).", "r²SCAN+rVV10 relaxations from both sides of the highest top, in VASP, 5 runs (114 atoms): 1,643 to 3,281 s each on 16 vCPUs (AMD EPYC, Intel Xeon).", "single points in r²SCAN+rVV10, in VASP, 10 runs (112 atoms): 195 to 432 s each on 16 vCPUs (AMD EPYC, Intel Xeon).", "r²SCAN+rVV10 vibrations of the gas in the held film, in VASP, 10 runs (114 atoms): 406 to 897 s each on 16 vCPUs (AMD EPYC, Intel Xeon)."]}